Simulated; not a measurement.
{"formula": "Sr3Ir", "space_group": "Cmcm", "property": "one free layer's structure and bands, and the energy to peel it off the crystal", "method": {"name": "r²SCAN+rVV10", "program": "dft", "known_error": "In our tests its exfoliation energies lay within the wide scatter of measurements for three crystals and 35% under the one measurement for a fourth, and of gapless layers only graphene has been compared, whose work function it put 0.3 eV too low."}, "notes": ["The layer's values leave out spin–orbit coupling.", "The layer was relaxed with about 14 Å of vacuum between its images, keeping its symmetry, and wasn't tested for distortions or unstable vibrations. Its cell is converged to about 0.3% by its stress, with any steps made between relaxations in fixed cells.", "The space group and the ground state are the bulk crystal's, as are the sizes of the errors in the later notes, though their warnings about the method hold for the layer too."], "caution": "Some of these results are doubtful; see the notes after them.", "values": {"exfoliation_energy_meV_per_Å2": 46.0, "exfoliation_energy_meV_per_atom": 240, "layer_band_gap_eV": 0.0, "layer_states_at_fermi_level_per_eV_per_atom": 0.5, "layer_work_function_eV": 2.97, "layer_magnetic_order": "none", "layer_thickness_between_outermost_nuclei_Å": 4.43, "layer_strain_when_freed_percent": {"least": -0.2, "greatest": 0.4}, "layer_spacing_in_the_crystal_Å": 6.85, "shortest_contact_between_layers_Å": 4.32}, "structure": {"free_layer": {"layer_group_in_its_standard_setting": "pmmn", "cell": {"a": 4.261, "b": 9.813, "gamma": 90.0}, "columns": ["element", "x", "y", "height_Å"], "atoms": [["Sr", 0.75, 0.25, -2.215], ["Sr", 0.25, 0.573, -1.292], ["Sr", 0.25, 0.927, -1.292], ["Sr", 0.75, 0.073, 1.292], ["Sr", 0.75, 0.427, 1.292], ["Sr", 0.25, 0.75, 2.215], ["Ir", 0.25, 0.25, -0.167], ["Ir", 0.75, 0.75, 0.167]], "relaxed_in": "r²SCAN+rVV10"}, "bulk_crystal": {"cell": {"a": 4.272, "b": 13.705, "c": 9.775}, "sites": [["Sr", "4c", 0, 0.0877, 0.25], ["Sr", "8f", 0, 0.3456, 0.071], ["Ir", "4c", 0, 0.7409, 0.25]], "relaxed_in": "r²SCAN+rVV10", "starting_structure": "a calculated one from the Open Quantum Materials Database"}}, "ground_state": {"method": "r²SCAN+rVV10", "program": "dft", "energy_above_hull_meV_per_atom": 39, "magnetic_order": "none"}, "notes_on_the_results": {"notes": ["Those differ slightly, which adds to the error of any difference between the runs, and can by itself fail a check.", "The shortest contact between the crystal's layers is Sr–Sr, which may be partly a chemical bond, unlike those in the van der Waals crystals of our tests."]}, "run_times": {"this_property": ["r²SCAN+rVV10 single point, 10 runs (8 atoms, 780 k-points): 21 to 45 s each on 16 vCPUs, summing to 5.5 min.", "r²SCAN+rVV10 single point, 2 runs (8 atoms, 78 k-points, cell with vacuum): 61 to 81 s each on 4 vCPUs (AMD EPYC).", "r²SCAN+rVV10 single point, 2 runs (8 atoms, 78 k-points, spin-polarised, cell with vacuum): 1.9 to 2.0 min each on 16 vCPUs (AMD EPYC).", "r²SCAN+rVV10 relaxation in a fixed cell, 4 runs (8 atoms, 78 k-points, cell with vacuum): from 44 s to 78 s (both of those: 4 steps) on 16 vCPUs, summing to 3.8 min.", "r²SCAN+rVV10 single point with band energies (8 atoms, 78 k-points, bands at 84 k-points, cell with vacuum): 37 s on 16 vCPUs (AMD EPYC).", "Together these used 3.9 vCPU-hours."]}}